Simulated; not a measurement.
{"property": "charge levels of a point defect", "host": "tetragonal SrTiO₃", "formula": "SrTiO3", "space_group": "I4/mcm", "defect": "Nb on a site of Ti", "symbol": "Nb_Ti", "method": "The defects' values and the gaps are calculated by DFT, and not measured. The main ones are the hybrid HSE06's, with r²SCAN's beside them where those were obtained. The program is the DFT code, a plane-wave PAW code, at 420 eV, with one mean-value k-point in each supercell. In every functional the cell is held at r²SCAN's lattice, and the host's sites and the distances between them are r²SCAN's. At each charge r²SCAN relaxed many starts in the small cell (sites, bonds made or broken, spins and random moves), and the best of those in the main cell. HSE06 then relaxed the best few at the charges that might be stable, with further starts where a carrier might settle on one atom. Charged cells have Kumagai and Oba's correction (Phys. Rev. B 89, 195205), by our own code, with the static permittivity. Band edges are the perfect crystal's in the same functional, a hybrid's from a coarse mesh plus r²SCAN's change to a fine one, and they aren't shifted to the measured gap. As a check of the size, r²SCAN's lowest structures were relaxed again in the large cell. There is no spin–orbit coupling, dispersion term or vibrational energy. Each run's spin is collinear and fixed. Open shells with no net spin were tried only on dangling bonds in a covalent crystal, or where some moments had turned over by themselves. Holes on separate anions were mostly tried only with parallel spins, so their net spin is undecided.", "known_error": "Against 60 measured levels of pairs, most of them in Si and none a deep one in an oxide, this method's HSE06 missed by 0.09 eV on average and by at most 0.42, so close levels or spins may be in the wrong order, and 14 of the 60 came out metastable or at or beyond a band's edge. Against 18 measured binding energies HSE06 missed by 0.21 eV on average and by at most 0.74, nearly always binding too strongly. Other functionals' values weren't checked against measurements. Levels in wide-gap oxides and nitrides are probably less sure, since they move with the share of exact exchange. The large cell moved about 95% of r²SCAN's levels and bindings by 0.09 eV or less, though it tends to move a layered host's further. Searching 61 defects again, with three times the random moves, found a lower state in HSE06 for 5 of them, by 0.2 to 0.5 eV, and at 7 of 183 stable charges.", "definitions": "Each charge has the lowest sites, shape and spin that were found for it, so a level may join states on unlike sites. Levels are thermodynamic. Stable charges, structures and unlabelled values are HSE06's. A level at or just beyond an edge is of a localised state, and may lie inside the real gap, above all where HSE06's is too narrow. Another functional's values are for the same charges, from its own valence band, and may lie outside its own gap. They're left out where no such state was obtained in it, or its lowest isn't counted. A state isn't counted if a carrier has over 30% of its weight spread on the far half of the atoms, so shallow, hydrogen-like levels are missing, and such a donor or acceptor shows as charged across the gap. Nor is one in which the host breaks down at an extreme charge, by joining its anions with more holes than the parts bring or by further atoms leaving their sites, though most that have a milder charge's shape do count, as do most pairs with v_O at +2. Such states weren't searched in full. A state's energy is its cell's less the perfect cell's, with its electrons exchanged at the valence band's top and no reservoir for its atoms. Its nearest atoms are in Å from its middle. An atom's moment is the spin in its share of the cell, which can be a neighbour's dangling bond's. A small v is a vacancy.", "notes_with_values_in_HSE06_unless_they_name_another_method": ["Some of these results are doubtful; see the notes after them."], "band_gap_eV": {"HSE06": 3.39, "r2SCAN": 2.31}, "stable_charges_in_HSE06": [1], "charge_transition_levels": [], "states": [{"method": "HSE06", "charge": 1, "stable_for_fermi_levels_eV": [0.0, 3.39], "net_spin_μB": 0, "structure": "One Nb lies on a 6-fold site of Ti, with 6 O at 1.93 to 2.00 Å.", "energy_eV": {"HSE06": -2057.135}, "of_which_Kumagai_Oba_correction_eV": 0.107, "nearest_atoms": ["Nb 0.00 0.00 0.00", "O -0.06 -0.10 -1.93", "O 1.28 1.45 -0.03", "O 1.42 -1.33 0.09", "O -1.49 1.30 -0.01", "O -1.35 -1.46 0.13", "O -0.02 0.09 2.00", "Sr -2.78 0.00 1.97", "Sr 0.02 2.80 1.97", "Sr 0.02 -2.80 1.97", "Sr -2.78 0.00 -2.01", "Sr 2.81 0.00 1.97", "Sr 0.02 -2.80 -2.00", "Sr 0.02 2.80 -2.00", "Sr 2.81 0.01 -2.00"]}, {"method": "HSE06", "charge": 0, "stable_for_fermi_levels_eV": null, "net_spin_μB": 1, "structure": "One Nb lies on a 6-fold site of Ti, with 6 O at 1.95 to 1.98 Å. No atom near it has a moment of 0.1 μB.", "energy_eV": {"HSE06": -2053.615}, "of_which_Kumagai_Oba_correction_eV": 0}, {"method": "HSE06", "charge": -1, "stable_for_fermi_levels_eV": null, "net_spin_μB": 2, "structure": "One Nb lies on a 6-fold site of Ti, with 6 O at 1.96 to 1.97 Å. Its largest moments, in μB, are 0.16 on Nb.", "energy_eV": {"HSE06": -2050.063}, "of_which_Kumagai_Oba_correction_eV": -0.099}], "search": {"charges_tried": [-8, -7, -6, -5, -4, -3, -2, -1, 0, 1, 2, 3], "r2SCAN_relaxations_in_the_small_cell": 276, "r2SCAN_relaxations_in_the_main_cell": 16, "HSE06_relaxations": 16}, "host_crystal": {"lattice": "relaxed in r²SCAN", "primitive_cell_Å": ["-5.5180 0.0000 0.0000", "0.0000 -5.5180 0.0000", "2.7590 2.7590 3.9136"], "atoms_Å": ["Sr 0.0000 -2.7590 1.9568", "Sr -2.7590 0.0000 1.9568", "Ti 0.0000 0.0000 0.0000", "Ti -2.7590 -2.7590 0.0000", "O 0.0001 -0.0001 1.9568", "O -2.7591 -2.7589 1.9568", "O -1.4723 1.2867 3.9136", "O -1.2866 -4.0456 0.0000", "O -4.0456 -4.2313 0.0000", "O -1.4724 -1.2866 0.0000"], "static_permittivity_in_r2SCAN_xx_yy_zz": ["taken as 300, since a polar vibration is very soft", "taken as 300, since a polar vibration is very soft", "taken as 300, since a polar vibration is very soft"], "supercells": {"small": {"atoms": 70, "nearest_image_Å": 9.6}, "main": {"atoms": 130, "nearest_image_Å": 12.3, "matrix": [[-2, 1, 0], [-1, -1, 1], [2, 1, 3]], "k_point": [0.23, -0.23, -0.292]}, "large": {"atoms": 270, "nearest_image_Å": 16.6}}}, "notes_on_the_results": {"notes_with_values_in_HSE06_unless_they_name_another_method": ["This host has a very soft polar vibration, so its defects' energies depend more than most on the cell and the lattice.", "In HSE06 the host traps a hole by itself, 0.29 eV from the band's edge, so a further one that a defect holds no more than 0.05 eV deeper isn't counted."]}, "run_times": ["search of many r²SCAN relaxations, four at a time, in the small cell, 12 runs (70 atoms): 269 to 1,096 s each on 16 vCPUs (AMD EPYC).", "r²SCAN relaxation, in the main cell, 17 runs: 37 to 197 s each on 8 vCPUs (AMD EPYC, Intel Xeon).", "HSE06 band edges, in the primitive cell (10 atoms): 23 s on 32 vCPUs (AMD EPYC).", "r²SCAN band edges, in the primitive cell, 2 runs (10 atoms): 7 to 30 s each on 32 vCPUs (AMD EPYC).", "HSE06 relaxation, in the main cell, 17 runs: 6 to 32 s each on one H100.", "r²SCAN relaxation, in the large cell, 6 runs: 4 to 9 s each on one H100."]}